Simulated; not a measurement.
{"formula": "CrCuGa2", "space_group": "P4/mmm", "property": "Bader charges", "method": {"name": "r²SCAN, with Bader's analysis of the density", "program": "our DFT code", "known_error": "In our tests on over 100 crystals, our DFT code's and VASP's mean charges of an element differed by 0.01 e in the median, and by about 0.3 e at most, in perchlorates, where our DFT code's match a calculation with all the electrons."}, "notes": ["A Bader charge is not an oxidation state: in a salt it's usually smaller, and in an alloy it also counts how the atoms share the space.", "Our own script averages the atoms' charges, and gives any maximum of the density on a bond between two like atoms of a non-metal or metalloid to those atoms.", "Electrons between the atoms, as in an electride, count as an atom's unless the density has a maximum there.", "The remaining notes are on the crystal's structure and ground state.", "r²SCAN puts the magnetic metals Cr, Fe and Co too low in energy beside many of their compounds, so one that has been made can seem unstable, most of all where that element is among its competing phases.", "r²SCAN can give a metal moments that are too large, or that the real one lacks, and can choose the wrong order."], "caution": "The crystal's structure or ground state is in some doubt; see the notes after the results.", "structure": {"cell": {"a": 3.859, "c": 3.699}, "sites": [["Cr", "1a", 0, 0, 0], ["Cu", "1c", 0.5, 0.5, 0], ["Ga", "2e", 0, 0.5, 0.5]], "relaxed_in": "r²SCAN", "starting_structure": "a calculated one from the Alexandria database"}, "values": {"mean_charges_e": {"Cr": 0.63, "Cu": -0.31, "Ga": -0.16}, "mean_basin_volumes_Å3": {"Cr": 11.7, "Cu": 13.5, "Ga": 15.0}}, "ground_state": {"method": "r²SCAN", "program": "our DFT code", "energy_above_hull_meV_per_atom": 49, "magnetic_order": "antiferromagnetic"}, "notes_on_the_results": {"notes": ["The remaining notes are on the crystal's structure and ground state.", "In its magnetic order, a distortion strains the crystal by up to 0.3%, which is averaged out in the structure that is given."]}, "run_times": {"this_property": ["Our DFT code, r²SCAN single point with Bader charges (8 atoms, 2,000 k-points, spin-polarised): 23 s on 16 vCPUs (Intel Xeon)."]}}